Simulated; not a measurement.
{"formula": "MgMn3TiO8", "space_group": "C2/m", "property": "altermagnetism and spin splitting", "method": {"name": "r²SCAN+U (U = 1.7 eV on Mn and 1.4 eV on Ti)", "program": "dft", "known_error": "Its classing of a given order agreed with a second analysis for all 137 antiferromagnets in our tests, so it is as sure as the calculated order and structure."}, "notes": ["The remaining notes are on the crystal's structure and ground state.", "In our tests on oxides of divalent Mn or Ni, the gap in r²SCAN with a U was mostly too narrow, by up to 1.8 eV.", "r²SCAN+U can choose the wrong magnetic order, or give one to a crystal that really has none."], "caution": "The crystal's structure or ground state is in some doubt; see the notes after the results.", "values": {"is_altermagnet": false, "largest_spin_moment_within_a_sphere_μB": 4.26}, "structure": {"cell": {"a": 10.163, "b": 5.827, "c": 6.212, "beta": 124.22}, "sites": [["Mg", "2a", 0, 0, 0], ["Mn", "2d", 0, 0.5, 0.5], ["Mn", "4e", 0.25, 0.25, 0], ["Ti", "2b", 0, 0.5, 0], ["O", "4i", 0.2457, 0, 0.1953], ["O", "4i", 0.2637, 0, 0.8089], ["O", "8j", 0.0238, 0.2635, 0.8022]], "relaxed_in": "r²SCAN+U (U = 1.7 eV on Mn and 1.4 eV on Ti)", "starting_structure": "a calculated one from the Materials Project"}, "ground_state": {"method": "r²SCAN+U", "program": "dft", "energy_above_hull_meV_per_atom": 102, "magnetic_order": "antiferromagnetic"}, "notes_on_the_results": {"notes": ["In the calculated order, spins are parallel out to 2.91 Å, and opposed in all of the Mn1–Mn2 pairs at 3.06 Å. An element's sites are numbered as they come in the structure. The real crystal's pattern can be another.", "It isn't an altermagnet, since a translation takes one spin's atoms to the other's, which makes the two spins' bands the same at every k-point. None of the orders that were searched is one.", "The remaining notes are on the crystal's structure and ground state.", "Another structure of this formula, one from the Materials Project in space group Cm, lies 10 meV per atom below the crystal.", "In rougher runs, whose k-points may differ, another magnetic order lies only 1.3 meV per Mn above the one that is given, and has a gap in r²SCAN+U that is about 0.3 eV narrower."]}}